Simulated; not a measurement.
{"material": "amorphous B₅₈Na₁₈Si₁₈Zn₆ oxide", "nominal_atomic_percent": {"B": 24.37, "Na": 7.56, "O": 57.98, "Si": 7.56, "Zn": 2.52}, "how_its_cells_were_made": "The learned potential PET-MAD-S 1.6 cooled 6 melts of about 100 atoms (starting temperature 2900 to 4400 K) at 79 to 120 K/ps, with its pressure corrected to DFT's, to 45% of their starting temperature, and then to 300 K in a few ps. VASP, in r²SCAN+rVV10 without spin, then relaxed each glass's atoms and volume at 0 K. Springs kept the hot anions from pairing. So fast a quench leaves more disorder than a real glass has, and the composition may really crystallise or unmix.", "caution": "Some of these results are doubtful; see the notes after them.", "cell": "Number 6 of 6. One cell's values scatter about the glass's.", "atoms_in_the_cell": {"B": 24, "Na": 8, "O": 57, "Si": 7, "Zn": 3}, "structure": {"method": "A learned potential's quench, last relaxed in r²SCAN+rVV10 by our DFT code.", "cubic_cell_side_angstrom": 10.634, "positions_angstrom": {"B": [[6.87, 7.31, 3.55], [3.14, 1.52, 10.03], [8.38, 6.9, 5.42], [1.56, 6.57, 6.55], [5.83, 1.71, 6.78], [0.39, 5.8, 4.38], [1.76, 2.25, 1.36], [5.62, 0.75, 9.94], [10.0, 9.09, 9.13], [5.38, 8.72, 2.12], [1.1, 0.01, 9.71], [0.71, 8.78, 0.46], [2.14, 6.79, 0.26], [7.77, 8.21, 8.54], [10.49, 8.15, 5.99], [7.05, 3.15, 3.13], [9.07, 2.28, 8.21], [7.33, 0.62, 8.25], [8.25, 4.23, 9.46], [0.5, 10.43, 5.25], [3.98, 5.03, 2.75], [9.36, 4.11, 3.15], [5.54, 3.16, 4.9], [0.97, 7.18, 2.29]], "Na": [[5.32, 3.7, 0.18], [2.52, 9.53, 7.71], [4.28, 10.29, 4.83], [9.3, 9.6, 3.0], [8.91, 6.41, 0.29], [5.75, 6.6, 0.1], [3.33, 9.99, 1.21], [9.54, 4.25, 6.42]], "O": [[2.0, 0.92, 9.22], [2.87, 3.11, 6.95], [0.75, 6.84, 3.6], [4.29, 0.6, 9.86], [10.01, 4.95, 4.21], [6.88, 0.87, 6.97], [5.4, 1.91, 5.47], [5.55, 4.26, 5.71], [9.0, 8.81, 8.24], [5.09, 6.75, 6.32], [8.18, 3.37, 8.35], [10.26, 2.45, 7.66], [5.3, 2.36, 7.83], [10.28, 9.31, 5.35], [9.63, 4.44, 9.9], [5.3, 8.9, 0.77], [8.92, 2.33, 0.49], [7.25, 4.81, 10.08], [6.3, 1.6, 0.18], [2.82, 1.62, 0.8], [2.42, 6.16, 7.49], [1.69, 6.33, 1.48], [7.62, 5.89, 5.95], [6.01, 6.34, 3.96], [0.83, 2.96, 0.63], [8.04, 7.58, 4.28], [0.3, 10.04, 8.75], [5.73, 3.27, 3.57], [1.16, 5.64, 5.6], [8.14, 10.5, 1.16], [1.08, 7.85, 6.57], [10.14, 8.44, 10.32], [4.5, 7.44, 8.67], [6.46, 10.59, 9.13], [2.88, 5.96, 10.1], [1.86, 8.05, 10.49], [1.48, 0.1, 6.09], [0.13, 0.53, 4.12], [3.44, 2.83, 9.54], [4.45, 4.82, 8.37], [4.51, 9.34, 6.79], [8.54, 1.04, 8.63], [6.67, 8.05, 2.45], [9.82, 2.75, 3.25], [4.58, 5.22, 1.67], [1.05, 10.2, 0.36], [1.02, 2.8, 5.17], [9.57, 7.14, 6.04], [7.92, 4.14, 3.43], [7.31, 1.99, 2.49], [7.49, 7.75, 9.77], [4.53, 9.1, 3.03], [6.87, 8.21, 7.5], [1.7, 2.14, 2.73], [0.48, 8.37, 1.85], [9.65, 4.63, 1.82], [3.34, 4.85, 3.84]], "Si": [[9.96, 3.57, 0.61], [3.56, 6.13, 8.64], [6.04, 5.79, 5.49], [7.72, 1.4, 1.05], [0.52, 2.1, 3.83], [3.98, 3.28, 8.11], [5.25, 8.07, 7.31]], "Zn": [[2.5, 4.0, 5.28], [7.11, 9.24, 0.24], [1.28, 1.81, 7.03]]}}, "density": {"method": "The volume that VASP's r²SCAN+rVV10 gave after the learned potential's quench.", "known_error": "It was 4% from the measured density (root mean square) in 45 oxide glasses and dense films.", "g_per_cm3": 2.41}, "thermal_conductivity": {"method": "Calculated by the harmonic theory of Allen and Feldman, in r²SCAN+rVV10 without spin, by our plane-wave PAW DFT code. That relaxed the cell's atoms again at its volume, to 0.003 eV/Å, and found its force constants by perturbation theory, at 500 eV and Γ. They were interpolated to 4×4×4 wavevectors, with the long-ranged forces of the Born charges. A mode's diffusivity sums its couplings to the others by the heat flux, and we gave that sum's delta function a Gaussian's standard deviation of 1.7 meV, which is four spacings of the lower half of the modes. The modes have Bose–Einstein statistics, and the structure is frozen at every temperature. Anharmonicity, the long free paths of sound waves, any electrons' heat and a film's interfaces are left out.", "known_error": "It usually reads low, and it failed its check on films. For about 55 bulk oxide glasses at room temperature, it gave a median 0.8 of the measured value, and 0.65 to 1.1 for eight in ten. About a quarter of those were measured as diffusivities, which we multiplied by our own heat capacities. For 19 oxide and nitride films the median was 0.8 too, but that range was 0.5 to 1.6, and it predicted the changes between one laboratory's films no better than assuming none. In–Zn and In–Ga–Zn oxides read 0.45 to 0.75, and no oxide of Hf or Zr could be checked. Other temperatures are nearly unchecked, and the cold values can be much lower still, as Si₃N₄'s was at 100 K.", "at_300_k_w_per_m_k": 0.603, "along_x_y_and_z_at_300_k_w_per_m_k": [0.642, 0.537, 0.632], "by_temperature_w_per_m_k": {"100 K": 0.326, "150 K": 0.428, "200 K": 0.502, "250 K": 0.558, "300 K": 0.603, "400 K": 0.671, "500 K": 0.719, "600 K": 0.753}}, "dielectric_response": {"method": "Perturbation theory in r²SCAN+rVV10 by our DFT code, on a shifted 2×2×2 mesh, with the ions' part from the harmonic modes at Γ. One soft mode can dominate that part in a cell.", "known_error": "These weren't themselves checked against measurements. In 356 oxide cells both constants were a median 2% above those of a method in VASP, whose static constant erred by about 25% against measured oxides. That one was 1.6 to 1.8 times too high for five of nine films with much La or Zr, and only 0.4 to 0.6 of the four highest measured constants, those of Nb₂O₅, SrTa₂O₆, LaLuO₃ and a bismuth borate.", "electronic_dielectric_constant": 2.33, "static_dielectric_constant": 5.72, "mean_born_charges_e": {"B": 2.17, "Na": 1.1, "O": -1.57, "Si": 3.18, "Zn": 2.04}}, "notes_on_the_results": {"caution": ["In this cell, as last relaxed in r²SCAN+rVV10 by our DFT code, boron has only two neighbours within 2 Å at 1 of 24 sites. The learned potential's fast quench often leaves such atoms, which a real glass needn't have. In r²SCAN+rVV10, cells with them typically have a harmonic mode at 1,800 to 2,100 cm⁻¹, which cells without them lack."]}, "run_times": ["r²SCAN+rVV10 relaxation, perturbation theory with a field and Allen–Feldman sums in our DFT code (99 atoms): 361 s on 16 vCPUs (AMD EPYC)."]}